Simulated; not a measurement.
{"formula": "Fe2Si", "space_group": "P-62m", "property": "magnetocrystalline anisotropy and orbital moments", "method": {"name": "r²SCAN with spin–orbit coupling, in the projected form, by second variation, summed by tetrahedra, without the spins' canting", "program": "dft", "known_error": "On 20 ferromagnetic metals in our tests, given their measured structures and orders, it had the measured easy direction for 16 and the anisotropy constant within a factor of two for 10, but another order can reverse its sign. r²SCAN has no unique form for spins that can tilt. On 60 random magnets with small cells, in the DFT code but with smearing, older PAW data and coarser k-meshes, the spin–orbit part in its multicollinear form, which we trust less, differed from the projected form's by a median of 21%, and had the other sign for 6."}, "notes": ["The anisotropy is for 0 K, and includes the dipolar energy. We haven't tested the orbital moments against measurements.", "An element's sites are numbered as they come in the structure.", "The remaining notes are on the crystal's structure and ground state.", "r²SCAN puts the magnetic metals Cr, Fe and Co too low in energy beside many of their compounds, so one that has been made can seem unstable, most of all where that element is among its competing phases.", "r²SCAN can give a metal moments that are too large, or that the real one lacks, and can choose the wrong order."], "structure": {"cell": {"a": 6.334, "c": 2.987}, "sites": [["Fe", "3f", 0.3918, 0, 0], ["Fe", "3g", 0.732, 0, 0.5], ["Si", "1a", 0, 0, 0], ["Si", "2d", "1/3", "2/3", 0.5]], "relaxed_in": "r²SCAN", "starting_structure": "a calculated one from the Open Quantum Materials Database"}, "values": {"anisotropy_constant_MJ_per_m3": -0.32, "anisotropy_energy_meV_per_magnetic_atom": -0.035, "easy_plane_at_right_angles_to": "c", "direction_is_clear_of_the_k_point_error": true, "field_that_turns_it_out_of_the_plane_T": 0.56, "spin_magnetisation_T": 1.45, "orbital_moments_μB": {"spins along c": {"Fe1": 0.052, "Fe2": 0.041}, "spins along a": {"Fe1": 0.052, "Fe2": 0.047}}}, "ground_state": {"method": "r²SCAN", "program": "dft", "energy_above_hull_meV_per_atom": 14, "magnetic_order": "ferromagnetic"}, "notes_on_the_results": {"notes": ["Spin–orbit coupling is added to the collinear state by second variation. In r²SCAN the spin moments within atomic spheres are Fe1 2.56, Fe2 2.01, Si1 −0.10, Si2 −0.10 μB.", "The spins lie in the plane at right angles to c. Along c they cost 0.0348 meV per magnetic atom more, so K = −0.322 MJ/m³, to within about 0.085 from the k-points and how they are summed.", "In meV per magnetic atom, the energy along a less that along c is made of −0.060 from spin–orbit coupling in second variation with smearing, +0.018 from removing the smearing and +0.007 from the dipolar fields between the atoms (without a sample's shape). Half the change in each element's spin–orbit energy is Fe −0.058, Si −0.002. That splits what two elements cause together equally between them, and would add up to the first part if second order were exact.", "Orbital moments are means over a site's atoms, projected on orthogonalised (Löwdin) atomic orbitals, in second variation, and positive where parallel to the atom's spin.", "As a magnet it has no easy axis, and so no magnetic hardness.", "The dipolar part is summed over the spin density of the run without spin–orbit coupling. It leaves out each atom's field on itself, taking an atom to be all the points that lie nearest to it. With touching spheres as the atoms, it would be +0.006 meV per magnetic atom, in place of +0.007.", "In its projected form, r²SCAN sees the spin density only along the direction that is being tested, so a tilt of the spins away from that direction has no exchange field. Symmetry lets the spins cant when they lie along some of these directions. The projected form leaves out the energy of that canting, which can exceed the whole anisotropy, and reverse its sign.", "The finest k-mesh has 12,636 points. The directions' energies are summed on it by tetrahedra, which have no smearing but converge more slowly with the k-mesh. The density, the spin and orbital moments and the elements' shares have a Gaussian smearing of 0.1 eV. The PAW data and the cutoff, of 561 eV, are the defaults of the DFT code."]}, "run_times": {"this_property": ["r²SCAN single point (9 atoms, 468 k-points, spin-polarised): 30 s on 4 vCPUs (Intel Xeon).", "NumPy and SciPy, dipolar sum over the spin density: 4 s on 4 vCPUs (Intel Xeon).", "r²SCAN single point with force-theorem magnetic anisotropy, continued from the converged state, 2 runs (9 atoms, 468 k-points, spin-polarised): 4.3 min (3,744-point k-mesh for the non-self-consistent bands) and 8.3 min (12,636-point k-mesh for the non-self-consistent bands) on 4 vCPUs (Intel Xeon).", "Together these used 53 vCPU-minutes."]}}